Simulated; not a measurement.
{"formula": "BaInAlF6", "space_group": "P3m1", "property": "Bader charges", "method": {"name": "r²SCAN, with Bader's analysis of the density", "program": "our DFT code", "known_error": "In our tests on over 100 crystals, our DFT code's and VASP's mean charges of an element differed by 0.01 e in the median, and by about 0.3 e at most, in perchlorates, where our DFT code's match a calculation with all the electrons."}, "notes": ["A Bader charge is not an oxidation state: in a salt it's usually smaller, and in an alloy it also counts how the atoms share the space.", "Our own script averages the atoms' charges, and gives any maximum of the density on a bond between two like atoms of a non-metal or metalloid to those atoms.", "The remaining notes are on the crystal's structure and ground state.", "The gap of a halide in r²SCAN is typically 25 to 35% too narrow, by our tests."], "structure": {"cell": {"a": 5.639, "c": 4.739}, "sites": [["Ba", "1a", 0, 0, 0], ["In", "1b", "1/3", "2/3", 0.4555], ["Al", "1c", "2/3", "1/3", 0.6624], ["F", "3d", 0.514, 0.486, 0.8815], ["F", "3d", 0.8236, 0.1764, 0.4579]], "relaxed_in": "r²SCAN", "starting_structure": "a calculated one from the Alexandria database"}, "values": {"mean_charges_e": {"Ba": 1.76, "In": 0.94, "Al": 2.63, "F": -0.89}, "mean_basin_volumes_Å3": {"Ba": 23.5, "In": 23.0, "Al": 3.0, "F": 13.5}}, "ground_state": {"method": "r²SCAN", "program": "our DFT code", "energy_above_hull_meV_per_atom": 50, "magnetic_order": "none"}, "run_times": {"this_property": ["Our DFT code, r²SCAN single point with Bader charges (9 atoms, 384 k-points): 12 s on 4 vCPUs (AMD EPYC)."]}}